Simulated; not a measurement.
{"formula": "Cu2CdGeTe2Se2", "space_group": "C2", "property": "phonon spectrum", "method": {"name": "harmonic phonons by finite displacements in r²SCAN+rVV10", "program": "The DFT code for the forces and phonopy 4.13 for the interpolation, with our own scripts for the force constants and sums", "known_error": "In our tests of r²SCAN on insulators without moments, the highest optical frequency at Γ, without any longitudinal shift, was typically 1.3% from the measured one (91 crystals) and the entropy at 298 K 1.2% (62), with nine in ten within about 6 and 4%, but one soft polar mode was 30% too low."}, "notes": ["The force constants are from frozen waves at 6 distinct wavevectors, on a superlattice that is at least 11 Å across.", "The band gap in r²SCAN+rVV10 is too small for Born charges, so the LO–TO splitting is left out near Γ, and the top of each band of modes may be too low. So may the highest frequency, and any gap between the bands may be too wide or not be real.", "The sums over the modes are given whether or not the crystal survives to each temperature, and leave out anharmonicity and thermal expansion.", "An instability between the calculated wavevectors could be missed, as could a weak one to a uniform strain.", "The Debye temperature is that of a Debye spectrum with the same mean frequency, and can lie far from the usual one, which rests on the sound waves.", "The dispersion's lines are in the reciprocal axes of the conventional cell, and run from Γ up to the wave that doubles the primitive cell. A point with * is interpolated, which is least sure for the lowest branches, and can make a real mode imaginary. Without the LO–TO splitting, its longitudinal modes may be too low at ζ = 0, and any interpolated point is less sure.", "Wavevectors q are in the reciprocal axes of the conventional cell.", "The values leave out spin–orbit coupling.", "The remaining notes are on the crystal's structure and ground state.", "The ground state's two gaps alone don't show whether spin–orbit coupling has inverted the bands.", "r²SCAN+rVV10 puts Cu's and Ag's filled d levels too high, so such a compound's gap is typically 0.6 to 1.1 eV too narrow, and can close."], "caution": "Some of these results are doubtful; see the notes after them.", "structure": {"cell": {"a": 12.835, "b": 5.953, "c": 5.943, "beta": 116.65}, "sites": [["Cu", "4c", 0.2498, 0, 0.2764], ["Cd", "2a", 0, 0.4912, 0], ["Ge", "2b", 0, 0.0285, 0.5], ["Te", "4c", 0.1401, 0.7749, 0.8708], ["Se", "4c", 0.1336, 0.2421, 0.3976]], "relaxed_in": "r²SCAN+rVV10", "starting_structure": "a calculated one from the Open Quantum Materials Database"}, "values": {"has_imaginary_modes": false, "highest_frequency_cm-1": 259, "optical_frequencies_at_gamma_cm-1": [44, 44, 65, 68, 81, 82, 137, 137, 143, 151, 154, 162, 165, 169, 180, 185, 188, 200, 224, 231, 251], "frequencies_at_zone_boundary_cm-1": {"q = (1/2, 1/2, 1/2)": [37, 39, 42, 44, 45, 52, 69, 74, 116, 127, 128, 137, 151, 154, 166, 168, 169, 181, 187, 194, 195, 227, 236, 256], "q = (1, 0, 1/2)": [40, 42, 55, 57, 59, 67, 75, 76, 104, 110, 127, 137, 145, 147, 163, 170, 170, 183, 187, 192, 201, 227, 238, 253], "q = (1, 0, 0)": [41, 42, 43, 45, 53, 54, 68, 68, 99, 102, 144, 144, 152, 159, 165, 166, 170, 183, 184, 188, 197, 230, 238, 259], "q = (1/2, 1/2, 0)": [41, 44, 55, 57, 58, 69, 76, 77, 101, 108, 128, 135, 148, 151, 159, 168, 172, 184, 187, 194, 199, 226, 240, 250], "q = (0, 0, 1/2)": [42, 45, 54, 56, 60, 69, 76, 77, 101, 105, 129, 133, 151, 152, 160, 170, 171, 182, 187, 189, 201, 233, 236, 248]}, "dispersion_cm-1": {"(ζ, 0, 0)": {"ζ = 0": [0, 0, 0, 44, 44, 65, 68, 81, 82, 137, 137, 143, 151, 154, 162, 165, 169, 180, 185, 188, 200, 224, 231, 251], "ζ = 1/4*": [10, 17, 26, 44, 45, 63, 66, 79, 80, 135, 139, 142, 151, 155, 160, 166, 169, 180, 186, 188, 200, 225, 232, 252], "ζ = 1/2*": [24, 29, 44, 45, 49, 59, 65, 75, 77, 130, 141, 142, 152, 158, 159, 167, 169, 181, 187, 188, 199, 227, 234, 255], "ζ = 3/4*": [36, 38, 44, 46, 54, 55, 68, 72, 82, 118, 143, 143, 152, 159, 162, 167, 169, 182, 186, 188, 198, 230, 237, 258], "ζ = 1": [41, 42, 43, 45, 53, 54, 68, 68, 99, 102, 144, 144, 152, 159, 165, 166, 170, 183, 184, 188, 197, 230, 238, 259]}, "(0, ζ, 0)": {"ζ = 0": [0, 0, 0, 44, 44, 65, 68, 81, 82, 137, 137, 143, 151, 154, 162, 165, 169, 180, 185, 188, 200, 224, 231, 251], "ζ = 1/4*": [28, 32, 46, 48, 51, 63, 68, 80, 81, 130, 132, 142, 151, 153, 161, 166, 167, 184, 186, 189, 200, 225, 235, 249], "ζ = 1/2*": [39, 48, 52, 53, 62, 71, 73, 77, 96, 118, 119, 140, 145, 152, 160, 168, 172, 184, 187, 194, 199, 226, 241, 249], "ζ = 3/4*": [42, 48, 50, 53, 55, 61, 70, 71, 104, 107, 130, 142, 148, 156, 161, 167, 173, 184, 185, 193, 197, 229, 240, 255], "ζ = 1": [41, 42, 43, 45, 53, 54, 68, 68, 99, 102, 144, 144, 152, 159, 165, 166, 170, 183, 184, 188, 197, 230, 238, 259]}, "(0, 0, ζ)": {"ζ = 0": [0, 0, 0, 44, 44, 65, 68, 81, 82, 137, 137, 143, 151, 154, 162, 165, 169, 180, 185, 188, 200, 224, 231, 251], "ζ = 1/8*": [13, 18, 29, 46, 47, 63, 67, 80, 81, 134, 136, 141, 150, 157, 161, 163, 170, 180, 186, 188, 200, 225, 232, 250], "ζ = 1/4*": [26, 33, 48, 52, 57, 62, 67, 78, 81, 128, 135, 136, 149, 158, 160, 165, 171, 181, 187, 189, 201, 228, 234, 249], "ζ = 3/8*": [36, 46, 48, 56, 61, 67, 76, 78, 84, 118, 131, 134, 149, 155, 160, 169, 171, 182, 186, 190, 201, 231, 236, 248], "ζ = 1/2": [42, 45, 54, 56, 60, 69, 76, 77, 101, 105, 129, 133, 151, 152, 160, 170, 171, 182, 187, 189, 201, 233, 236, 248]}}, "density_of_states": {"bin_width_cm-1": 20, "percent_of_modes": [0, 4, 17, 12, 2, 3, 10, 10, 12, 16, 1, 8, 5]}, "mean_frequency_cm-1": 133, "mean_frequency_by_element_cm-1": {"Cu": 123, "Cd": 96, "Ge": 183, "Te": 117, "Se": 154}, "debye_temperature_of_the_mean_frequency_K": 256, "widest_gap_cm-1": 23, "branch_groups": [{"branches": 17, "range_cm-1": [0, 173], "kinetic_energy_percent": {"Te": 32, "Cu": 29, "Se": 17, "Cd": 16}}, {"branches": 4, "range_cm-1": [179, 201], "kinetic_energy_percent": {"Se": 59, "Cu": 28}}, {"branches": 2, "range_cm-1": [224, 242], "kinetic_energy_percent": {"Ge": 64, "Se": 20, "Te": 16}}, {"branches": 1, "range_cm-1": [248, 259], "kinetic_energy_percent": {"Ge": 60, "Se": 38}}], "zero_point_energy_meV_per_atom": 24.8, "vibrational_free_energy_meV_per_atom": {"50 K": 24, "100 K": 17, "200 K": -8, "298 K": -44, "600 K": -200, "1000 K": -467}, "vibrational_entropy_J_per_K_mol_atoms": {"50 K": 6.8, "100 K": 16.6, "200 K": 31.0, "298 K": 40.4, "600 K": 57.4, "1000 K": 70.1}, "isochoric_heat_capacity_J_per_K_mol_atoms": {"50 K": 10.2, "100 K": 18.1, "200 K": 22.8, "298 K": 23.9, "600 K": 24.7, "1000 K": 24.8}, "isochoric_specific_heat_at_298_K_J_per_g_K": 0.264, "mean_on_site_force_constant_N_per_m": {"Cu": 67, "Cd": 80, "Ge": 168, "Te": 128, "Se": 130}, "rms_displacement_along_one_axis_at_298_K_Å": {"Cu": 0.137, "Cd": 0.135, "Ge": 0.102, "Te": 0.11, "Se": 0.11}, "rms_displacement_along_one_axis_at_0_K_Å": {"Cu": 0.054, "Cd": 0.047, "Ge": 0.042, "Te": 0.04, "Se": 0.044}, "rms_displacement_by_axis_at_298_K_Å": {"Cu": {"a": 0.142, "b": 0.136, "c": 0.134}, "Cd": {"a": 0.14, "b": 0.132, "c": 0.133}, "Ge": {"a": 0.101, "b": 0.104, "c": 0.104}, "Te": {"a": 0.114, "b": 0.111, "c": 0.109}, "Se": {"a": 0.107, "b": 0.111, "c": 0.109}}}, "ground_state": {"method": "r²SCAN+rVV10", "program": "dft", "energy_above_hull_meV_per_atom": 21, "magnetic_order": "none"}, "notes_on_the_results": {"notes": ["With so small a gap the electrons are smeared by 0.15 eV, as a metal's are, which can put some of them across it.", "The zone's boundary is listed only where a wave doubles the cell. The softest mode there has 35% of its kinetic energy on Te, 22% on Cd, 20% on Cu and 16% on Se."]}, "run_times": {"this_property": ["r²SCAN+rVV10 single point, 114 runs: from 26 s (8 atoms, 480 k-points) to 1.9 min (16 atoms, 240 k-points) on 16 vCPUs (AMD EPYC), summing to 2.0 h.", "phonopy, phonon spectrum and thermal properties from given force constants (8 atoms): 2 s on 4 vCPUs (AMD EPYC).", "phonopy, phonon density of states from given force constants (8 atoms): 2 s on 4 vCPUs (AMD EPYC).", "phonopy, phonon dispersion from given force constants (8 atoms): 2 s on 4 vCPUs (AMD EPYC).", "Together these used 32 vCPU-hours."]}}